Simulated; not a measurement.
{"formula": "VWO4", "space_group": "Pbcn", "property": "magnetic moments under pressure", "method": {"name": "r²SCAN+U (U = 1 eV on V and 3 eV on W), from cells of slightly less and more volume with the shape and atoms relaxed, at 0 K", "program": "dft", "known_error": "In our tests of r²SCAN on three strongly magnetic metals, the net moment's fall with pressure was within 12% of the measured one in two of them, but three times too small in YFe₂, and in 29 crystals whose d ln m/d ln V was 1 or more, another meta-GGA found no magnetic order in half, and typically differed by a factor of two in the rest."}, "notes": ["The values leave out spin–orbit coupling.", "The remaining notes are on the crystal's structure and ground state.", "The magnetic orders were compared without spin–orbit coupling, which is strong on W, and can change which is lowest.", "r²SCAN+U can choose the wrong magnetic order, or give one to a crystal that really has none."], "caution": "Some of these results are doubtful; see the notes after them.", "values": {"log_moment_slope_with_log_volume": 0.14, "hydrostatic_bulk_modulus_GPa": 245}, "structure": {"cell": {"a": 4.505, "b": 11.538, "c": 4.902}, "sites": [["V", "4c", 0, 0.0633, 0.25], ["W", "4c", 0, 0.322, 0.25], ["O", "8d", 0.232, 0.1918, 0.0752], ["O", "8d", 0.247, 0.0658, 0.5804]], "relaxed_in": "r²SCAN+U (U = 1 eV on V and 3 eV on W)", "starting_structure": "a calculated one from the Materials Project"}, "ground_state": {"method": "r²SCAN+U", "program": "dft", "energy_above_hull_meV_per_atom": 51, "magnetic_order": "ferromagnetic"}, "notes_on_the_results": {"notes": ["With 2% less and more volume (steps of 0.02 in ln V), and the shape and atoms relaxed, in the same magnetic order, the pressure changes by +5.12 and −4.70 GPa, which is a bulk modulus of 245 GPa. Each 1% of volume changes a by 0.37%, b by 0.36% and c by 0.27%.", "The integral of the spin density's size, which is 0.55 μB per atom, changes by −0.25% when squeezed and by +0.31% when stretched, so d ln m/d ln V is 0.14. The net moment doesn't change.", "Its elastic constants didn't settle whether the structure is mechanically stable, and these results are for it with its symmetry kept.", "The remaining notes are on the crystal's structure and ground state.", "The crystal lies 51 meV per atom above another structure of this formula, one built by analogy with a form of CrWO₄, in space group Cmmm.", "The crystal comes out as a metal with its U, which suits insulators: a U favours moments, and an order of charges or orbitals that would open a gap can be missed."]}, "run_times": {"this_property": ["r²SCAN+U relaxation in a fixed cell, 6 runs (24 atoms, 336 k-points, spin-polarised): from 52 s (3 steps) to 2.1 min (5 steps) on 16 vCPUs (AMD EPYC), summing to 8.2 min."]}}